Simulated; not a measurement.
{"formula": "LaY2Ga", "space_group": "P4/mmm", "property": "electric field gradients and quadrupole couplings", "method": {"name": "r²SCAN", "program": "dft", "known_error": "In our tests on 74 crystals, none a known magnet or with a U, 83 quadrupole couplings lay typically 10% from the measured ones, but small ones can be far off, and in four salts with nearly degenerate d orbitals Fe's Mössbauer splittings were mostly 1.6 to 3 times too large."}, "notes": ["The gradients are for atoms at rest. Vzz is the tensor's principal value of largest size. A coupling is the size of eQVzz/h, for the isotope's tabulated quadrupole moment Q (Stone, IAEA, INDC(NDS)-0833, 2021).", "The gradients are those of the magnetic state, whose order, uneven filling of the orbitals or slight distortion can give a site a gradient or an asymmetry that the structure's symmetry forbids. Where it makes a site's atoms differ, the largest is given. An NQR line leaves out the hyperfine field of that order, which would split it.", "The remaining notes are on the crystal's structure and ground state.", "r²SCAN can give a metal moments that are too large, or that the real one lacks, and can choose the wrong order."], "caution": "Some of these results are doubtful; see the notes after them.", "values": {"sites": {"La": {"Vzz_1e21_V_per_m2": -1.32, "asymmetry": 0.0, "isotope": "139La", "quadrupole_coupling_size_MHz": 6.57, "highest_NQR_line_MHz": 1.41}, "Y": {"Vzz_1e21_V_per_m2": 3.05, "asymmetry": 0.0}, "Ga": {"Vzz_1e21_V_per_m2": -3.89, "asymmetry": 0.0, "Vzz_axis": "along c", "isotope": "69Ga", "quadrupole_coupling_size_MHz": 16.1, "highest_NQR_line_MHz": 8.04}}}, "structure": {"cell": {"a": 3.682, "c": 8.541}, "sites": [["La", "1a", 0, 0, 0], ["Y", "2h", 0.5, 0.5, 0.2999], ["Ga", "1b", 0, 0, 0.5]], "relaxed_in": "r²SCAN", "starting_structure": "a calculated one from the Alexandria database"}, "ground_state": {"method": "r²SCAN", "program": "dft", "energy_above_hull_meV_per_atom": 73, "magnetic_order": "antiferromagnetic"}, "notes_on_the_results": {"notes": ["By Löwdin's projections, Ga's p orbital along the axis of Vzz holds 0.96 electrons, and the two across it 0.77 each on average. These counts move charge from anions to cations, so they compare only between sites with like neighbours, and to about 0.03 electron. In our tests an imbalance of under 0.2 electron followed the gradient poorly.", "At La and Y, a coarser mesh of k-points may change the gradient by up to a quarter, or by 0.04 × 10²¹ V/m² where it is small."]}, "run_times": {"this_property": ["r²SCAN single point with electric field gradients, 2 runs (8 atoms, spin-polarised): 52 s (864 k-points) and 1.8 min (1,734 k-points) on 16 vCPUs (AMD EPYC).", "r²SCAN single point (8 atoms, 900 k-points, spin-polarised): 59 s on 16 vCPUs (AMD EPYC).", "Together these used 59 vCPU-minutes."]}}